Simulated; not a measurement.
{"formula": "C17H10BrNO4", "space_group": "P2_1", "property": "band gap", "method": {"name": "HSE06, without phonons or spin–orbit coupling, but for the values that name the coupling", "program": "dft", "known_error": ""}, "notes": ["HSE06's band edges were sought on its k-mesh, at points where the ground state's bands lie at or near their edges, and where its own levels pointed to a narrower gap. So a place that symmetry doesn't fix is usually taken from those bands, and is only rough.", "Coordinates of k are in the reciprocal axes of the conventional cell."], "values": {"band_gap_eV": 3.5, "gap_type": "indirect", "valence_top_at": "Γ", "conduction_bottom_at": "near k = (0.5, 0.42, −0.01)", "least_direct_gap_eV": 3.57, "least_direct_gap_at": "near k = (0.48, 0.36, 0.05)", "band_gap_with_spin_orbit_eV": 3.49}, "structure": {"cell": {"a": 9.054, "b": 5.403, "c": 14.563, "beta": 93.31}, "sites": [["C", "2a", 0.0142, 0, 0.3313], ["C", "2a", 0.0502, 0.4406, 0.428], ["C", "2a", 0.0846, 0.8864, 0.618], ["C", "2a", 0.1036, 0.6669, 0.6676], ["C", "2a", 0.1358, 0.0306, 0.0156], ["C", "2a", 0.1491, 0.0507, 0.3776], ["C", "2a", 0.1473, 0.9506, 0.1065], ["C", "2a", 0.1656, 0.2729, 0.4245], ["C", "2a", 0.2081, 0.9323, 0.8511], ["C", "2a", 0.2026, 0.8878, 0.9506], ["C", "2a", 0.2233, 0.7328, 0.1314], ["C", "2a", 0.2432, 0.5984, 0.7193], ["C", "2a", 0.2795, 0.671, 0.9754], ["C", "2a", 0.2921, 0.7205, 0.8135], ["C", "2a", 0.2908, 0.5909, 0.066], ["C", "2a", 0.3423, 0.5593, 0.8936], ["C", "2a", 0.3762, 0.7517, 0.7279], ["H", "2a", -0.0008, 0.8279, 0.2938], ["H", "2a", 0.0645, 0.6107, 0.4665], ["H", "2a", 0.0774, 0.1989, 0.9956], ["H", "2a", 0.0984, 0.0592, 0.1594], ["H", "2a", 0.1745, 1.0178, 0.6143], ["H", "2a", 0.2397, 0.9202, 0.3763], ["H", "2a", 0.2321, 0.676, 0.2028], ["H", "2a", 0.2655, 0.4012, 0.7237], ["H", "2a", 0.3519, 0.4248, 0.0855], ["H", "2a", 0.384, 0.9384, 0.7012], ["O", "2a", 0.1535, 0.1044, 0.8074], ["O", "2a", 0.3718, 0.2478, 0.2412], ["O", "2a", 0.419, 0.3758, 0.8906], ["O", "2a", 0.4704, 0.9159, 0.3016], ["N", "2a", 0.4771, 0.1259, 0.2717], ["Br", "2a", 0.3499, 0.3505, 0.4873]], "relaxed_in": "r²SCAN+rVV10", "starting_structure": "a measured one from the Crystallography Open Database"}, "ground_state": {"method": "r²SCAN+rVV10", "program": "dft", "energy_above_hull_meV_per_atom": 397, "band_gap_eV": 2.6, "magnetic_order": "none"}, "notes_on_the_results": {"notes": ["The gap with spin–orbit coupling is HSE06's, less the 0.01 eV that the coupling takes from the gap in r²SCAN on this structure.", "The remaining notes are on the crystal's structure and ground state.", "Its volume ends 5% smaller than in the measured structure from which it began. The calculation leaves out thermal and zero-point expansion."]}, "run_times": {"this_property": ["HSE06 single point with band energies (66 atoms, 18 k-points, bands at 9 k-points): 2.8 min on 32 vCPUs (Intel Xeon).", "r²SCAN single point, 2 runs (66 atoms): 20 s (16 k-points) and 51 s (60 k-points) on 16 vCPUs (Intel Xeon).", "r²SCAN single point with band energies, 3 runs (66 atoms, 16 k-points): from 32 s (bands at 15 k-points) to 75 s (bands at 32 k-points) on 16 vCPUs (Intel Xeon), summing to 2.5 min.", "r²SCAN+SOC single point with band energies (66 atoms, 16 k-points, with a search for the band edges over many further k-points): 8.0 min on 16 vCPUs (Intel Xeon).", "Together these used 4.6 vCPU-hours.", "Of these, the runs added for a study of the band edges with spin–orbit coupling (methods run: r²SCAN, r²SCAN+SOC) used 3.1 vCPU-hours.", "A calculation may also rest on runs that weren't added for it."]}}